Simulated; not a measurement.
{"formula": "Ge", "space_group": "P4_32_12", "property": "elastic stiffness", "method": {"name": "r²SCAN, from the stresses under strains of about 1% with the atoms relaxed, at 0 K", "program": "dft", "known_error": "In our tests of r²SCAN on semiconductors and insulators without moments, the bulk modulus was typically 6% from the measured one (167 crystals), and the shear modulus 4%, mostly too high (57)."}, "notes": ["The constants are the independent ones, in Voigt's notation, with x along a and y in the plane of a and b.", "The first three moduli are a polycrystal's, as Hill's means of Reuss's and Voigt's bounds, and they give the sound speeds and the Debye temperature. The hydrostatic bulk modulus is a single crystal's, in the limit of zero pressure. The minimum conductivity is Cahill's estimate of what vibrations alone would carry in the same solid fully disordered, at high temperature, and isn't the crystal's.", "An elastically stable crystal can still have unstable vibrations.", "The remaining notes are on the crystal's structure and ground state.", "The measured crystal that matches it was made under high pressure, and may be only metastable at normal pressure.", "A real form can lie above another if it is made at high pressure or temperature. DFT can also misrank two forms, as r²SCAN puts rutile above anatase, and hcp Co above bcc."], "caution": "The crystal's structure or ground state is in some doubt; see the notes after the results.", "structure": {"cell": {"a": 5.948, "c": 7.09}, "sites": [["Ge", "4a", 0.0846, 0.0846, 0], ["Ge", "8b", 0.1272, 0.6692, 0.9944]], "relaxed_in": "r²SCAN", "starting_structure": "a measured one from the Crystallography Open Database"}, "values": {"bulk_modulus_GPa": 63.0, "shear_modulus_GPa": 54.7, "young_modulus_GPa": 127, "poisson_ratio": 0.16, "elastically_stable": true, "elastic_constants_GPa": {"C11": 170, "C12": 18.0, "C13": 27.8, "C33": 95.9, "C44": 56.7, "C66": 46.2}, "density_g_per_cm3": 5.77, "hydrostatic_bulk_modulus_GPa": 61.3, "bulk_modulus_bounds_GPa": [61.3, 64.7], "shear_modulus_bounds_GPa": [53.4, 56.0], "universal_anisotropy_index": 0.3, "bulk_over_shear_modulus": 1.15, "young_moduli_along_x_y_z_GPa": [161, 161, 87.7], "linear_compressibilities_along_x_y_z_per_TPa": [4.14, 4.14, 8.03], "longitudinal_sound_speed_km_per_s": 4.86, "transverse_sound_speed_km_per_s": 3.08, "mean_sound_speed_km_per_s": 3.39, "debye_temperature_K": 366, "minimum_lattice_thermal_conductivity_W_per_m_K": 0.81}, "measured": ["Measured on Ge (Fd-3m): Debye temperature 374 K (compiled low-temperature limit).", "Measured on Ge (3-layer polytype, Fd-3m): Debye temperature 360 K (calorimetric, fitted where Cm = half of 3R).", "Measured on Ge (phase not stated): Debye temperature 374 K (low-temperature value).", "Measured on Ge (Fd-3m): Poisson's ratio 0.28.", "Measured on Ge (Fd-3m): Poisson's ratio 0.273 (300 K).", "Measured on Ge (Fd-3m): Poisson's ratio 0.27 (298 K).", "Measured on Ge (Fd-3m): Young's modulus 128 GPa.", "Measured on Ge (Fd-3m): Young's modulus 133 GPa (polycrystal, 298 K).", "Measured on Ge (Fd-3m): Young's modulus 131.6 GPa (isotropic aggregate from single-crystal elastic constants).", "Measured: bulk modulus 76 GPa (Ge-III, st12, pressure derivative fixed at 5, compression).", "Measured: density 5880 kg/m³ (γ, tP12, metastable, decompressed from high pressure).", "Measured on Ge (Fd-3m): longitudinal speed of sound 5.32 km/s.", "Measured on Ge (Fd-3m): longitudinal speed of sound 5.18 km/s (293 K).", "Measured on Ge (Fd-3m): longitudinal speed of sound 5400 m/s (low frequency).", "Measured on Ge (Fd-3m): shear modulus 54.8 GPa.", "Measured on Ge (Fd-3m): shear modulus 54.6 GPa.", "Measured on Ge (Fd-3m): shear modulus 55.3 GPa.", "Measured on Ge (cubic, Fd-3m): transverse speed of sound 3.2 km/s.", "Measured on Ge (Fd-3m): transverse speed of sound 3.18 km/s (298 K, quasi-isotropic).", "Measured on Ge (Fd-3m): transverse speed of sound 3.1 km/s (293 K)."], "ground_state": {"method": "r²SCAN", "program": "dft", "energy_above_hull_meV_per_atom": 177, "magnetic_order": "none"}, "notes_on_the_results": {"notes": ["The remaining notes are on the crystal's structure and ground state.", "Another structure of this formula, a measured one (COD 9011999) in space group Fd-3m, lies 176 meV per atom below the crystal.", "At its size, the gap in r²SCAN is typically 20 to 40% too narrow, by our tests, and can be under half the real one."]}, "run_times": {"this_property": ["r²SCAN relaxation in a fixed cell for the elastic constants, 5 runs (12 atoms, 200 k-points): from 13 s (3 steps) to 56 s (4 steps) on 16 vCPUs, summing to 2.5 min."]}}